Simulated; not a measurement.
{"formula": "Sc4Rh2CuAu", "space_group": "R-3m", "property": "relaxed structure and formation energy", "method": {"name": "r²SCAN", "program": "dft", "known_error": "On alloys and other crystals with few anions or none in our tests, it missed measured formation enthalpies by 0.05 eV per atom and volumes by 1.5% on average. Its competing phases and elements may have used any of our builds. Put on one zero, their energies agreed within 0.13 meV per atom in nine of ten, but about one magnetic run in fifty ended in another state."}, "notes": ["A learned potential took the relaxation's first steps, and DFT finished it. No distortion of lower symmetry was looked for, except any that an order of spins or orbitals brings, so the crystal may be unstable against one.", "The values with spin–orbit coupling rest on a further run, with no atom moved. All the others leave it out.", "The hull is built from a list of measured and predicted phases of these elements, in the same method. Most of those were relaxed by a learned potential and then loosely by DFT, which in a few left the potential's cell as it was.", "In our tests the cohesive energies of 22 transition metals missed by 0.4 eV per atom on average, and a compound carries its elements' errors in proportion.", "The states at the Fermi level are averaged over about 0.1 eV.", "A label such as Sc1 counts that element's sites, in the structure's order.", "The formation energy is relative to hcp Sc (ferromagnetic in r²SCAN, unlike the real metal; the moments lower that metal by about 40 meV per Sc atom), fcc Rh, fcc Cu and fcc Au.", "Our list of phases has no other structure of this formula, so none was compared."], "values": {"formation_energy_eV_per_atom": -0.782, "energy_above_hull_meV_per_atom": 44, "cohesive_energy_eV_per_atom": 5.07, "band_gap_eV": 0.0, "states_at_fermi_level_per_eV_per_atom": 0.56, "unenhanced_sommerfeld_coefficient_mJ_per_K2_per_mol_of_atoms": 1.32, "density_g_per_cm3": 7.72, "volume_Å3_per_atom": 17.38, "magnetic_order": "none", "formation_energy_with_spin_orbit_eV_per_atom": -0.791, "band_gap_with_spin_orbit_eV": 0.0, "states_at_fermi_level_with_spin_orbit_per_eV_per_atom": 0.57, "dimensions_of_bonding": 3, "is_polar": false, "nearest_neighbours_Å": {"Sc–Cu": 2.77, "Sc–Rh": 2.77, "Sc–Au": 2.85}, "neighbours": {"Sc1": "1 Cu at 2.77 Å, 4 Rh (3 at 2.81 and 1 at 2.91 Å), 3 Au at 2.85 Å and 6 Sc (3 at 3.26 and 3 at 3.34 Å)", "Sc2": "4 Rh (1 at 2.77 and 3 at 2.84 Å), 3 Cu at 2.81 Å, 1 Au at 2.89 Å and 6 Sc (3 at 3.20 and 3 at 3.26 Å)", "Rh": "8 Sc at 2.77 to 2.91 Å, 3 Cu at 3.26 Å and 3 Au at 3.27 Å", "Cu": "8 Sc (2 at 2.77 and 6 at 2.81 Å) and 6 Rh at 3.26 Å", "Au": "8 Sc (6 at 2.85 and 2 at 2.89 Å) and 6 Rh at 3.27 Å"}, "lowest_mixture_of_other_formulas": [{"formula": "ScRh", "space_group": "Pm-3m", "share_of_atoms": 0.5, "formation_energy_eV_per_atom": -1.075, "structure_is_from": "the Materials Project"}, {"formula": "Sc2Au", "space_group": "Pnma", "share_of_atoms": 0.268, "formation_energy_eV_per_atom": -0.715, "structure_is_from": "the Materials Project"}, {"formula": "Sc2Cu7", "space_group": "C2/m", "share_of_atoms": 0.161, "formation_energy_eV_per_atom": -0.219, "structure_is_from": "our own calculations"}, {"formula": "ScAu", "space_group": "Cmcm", "share_of_atoms": 0.071, "formation_energy_eV_per_atom": -0.86, "structure_is_by_analogy": true}], "energy_above_that_mixture_meV_per_atom": 44}, "structure": {"cell": {"a": 4.61, "c": 22.659}, "sites": [["Sc", "6c", 0, 0, 0.1222], ["Sc", "6c", 0, 0, 0.3727], ["Rh", "6c", 0, 0, 0.2505], ["Cu", "3a", 0, 0, 0], ["Au", "3b", 0, 0, 0.5]], "relaxed_in": "r²SCAN", "before_relaxation": {"source": "a calculated one from the Alexandria database", "space_group": "R-3m", "cell": {"a": 4.649, "c": 22.794}, "sites": [["Sc", "6c", 0, 0, 0.1223], ["Sc", "6c", 0, 0, 0.3726], ["Rh", "6c", 0, 0, 0.2506], ["Cu", "3a", 0, 0, 0], ["Au", "3b", 0, 0, 0.5]]}}, "notes_on_the_results": {"notes": ["The ScAu in the mixture lies 5 meV per atom below a measured form, which is in space group Pm-3m (COD 1510291).", "No lower state came from starting with parallel or opposed spins."]}, "run_times": {"relaxation_and_ground_state": ["The learned potential PET-MAD, first guess at the structure, which DFT may not use (8 atoms): 8 s on 4 vCPUs (AMD EPYC).", "r²SCAN single point, 9 runs: from 7 s (8 atoms, 64 k-points, spin-polarised) to 24 s (16 atoms, 128 k-points, spin-polarised, light settings) on 4 vCPUs (AMD EPYC), summing to 2.0 min.", "r²SCAN single point, 2 runs (16 atoms, 128 k-points, spin-polarised, light settings): 18 to 28 s each on 16 vCPUs (Intel Xeon).", "r²SCAN relaxation (8 atoms, 256 k-points, 5 steps): 11 s on 4 vCPUs (AMD EPYC).", "r²SCAN single point with band energies (8 atoms, 392 k-points, bands at 154 k-points): 15 s on 4 vCPUs (AMD EPYC).", "r²SCAN single point with density of states (8 atoms, 196 k-points, 1,568-point k-mesh for the density of states): 10 s on 4 vCPUs (AMD EPYC).", "r²SCAN+SOC single point with density of states (8 atoms, 196 k-points, 1,568-point k-mesh for the density of states): 22 s on 16 vCPUs (Intel Xeon).", "Together these used 29 vCPU-minutes."]}}